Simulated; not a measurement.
{"formula": "Ba3CaBi2O9", "space_group": "P-3m1", "property": "Seebeck coefficient against doping and temperature", "of": {"carriers": "electrons"}, "method": {"name": "Boltzmann equation at a constant relaxation time, on HSE06's bands with spin–orbit coupling, as our own script fitted them to its levels and r²SCAN's", "program": "The DFT code and BoltzTraP2 26.3.1", "known_error": "In our tests on 16 doped crystals with gaps under 1 eV in r²SCAN, it missed 66 measured coefficients by 20 μV/K in the median, and nine in ten by under 70."}, "notes": ["BoltzTraP2 interpolated the bands from 111 k-points that symmetry leaves distinct, and misses further points near the edges by about 4 meV.", "Each mass is that of one parabolic band with as many electrons and the same conductivity or Seebeck coefficient.", "The values without an axis are for grains of all orientations side by side.", "While one sign of carrier conducts, the coefficient depends on how the relaxation time changes with energy, and not on its length. The second set of values has scattering in proportion to the density of states, which in doped crystals missed measurements by more, nearly always falling short, and sometimes had the wrong sign.", "The highest power factor is sought among the dopings of 10¹⁷ to 10²¹ per cm³ that give the coefficient the carriers' own sign, and leave the Fermi level within 0.5 eV of the gap.", "Doping only moves the Fermi level in the static crystal's bands, which is crude at 10²¹ per cm³. Phonon drag and polarons are left out, and whether the crystal can be so doped or so heated isn't calculated."], "caution": "Some of these results are doubtful; see the notes after them.", "structure": {"cell": {"a": 6.065, "c": 7.454}, "sites": [["Ba", "1a", 0, 0, 0], ["Ba", "2d", "1/3", "2/3", 0.3392], ["Ca", "1b", 0, 0, 0.5], ["Bi", "2d", "1/3", "2/3", 0.8301], ["O", "3e", 0.5, 0, 0], ["O", "6i", 0.1716, 0.8284, 0.6794]], "relaxed_in": "r²SCAN", "starting_structure": "a calculated one from the Alexandria database"}, "values": {"net_doping_per_cm3": [1e+18, 1e+19, 1e+20, 1e+21], "seebeck_coefficient_microvolt_per_K": {"300 K": [-315, -138, -37, null], "600 K": [-406, -216, -73, null], "900 K": [-461, -268, -106, null]}, "seebeck_coefficient_with_scattering_by_density_of_states_microvolt_per_K": {"300 K": [-264, -99, -18, null], "600 K": [-353, -167, -38, null], "900 K": [-405, -213, -59, null]}, "seebeck_coefficient_by_axis_microvolt_per_K": {"a": {"300 K": [-316, -138, -38, null], "600 K": [-408, -218, -75, null], "900 K": [-464, -270, -109, null]}, "c": {"300 K": [-312, -135, -34, null], "600 K": [-402, -211, -66, null], "900 K": [-454, -260, -94, null]}}, "conductivity_over_relaxation_time_1e18_per_ohm_m_s": {"300 K": [0.11, 1.1, 9.3, null], "600 K": [0.11, 1.0, 9.2, null], "900 K": [0.1, 0.99, 8.9, null]}, "conductivity_over_relaxation_time_by_axis_1e18_per_ohm_m_s": {"a": {"300 K": [0.12, 1.2, 11, null], "600 K": [0.12, 1.2, 11, null], "900 K": [0.11, 1.1, 10, null]}, "c": {"300 K": [0.088, 0.84, 6.7, null], "600 K": [0.081, 0.79, 6.4, null], "900 K": [0.075, 0.73, 6.1, null]}}, "undoped_seebeck_coefficient_microvolt_per_K": {"900 K": -623}, "undoped_seebeck_coefficient_with_scattering_by_density_of_states_microvolt_per_K": {"900 K": -705}, "undoped_seebeck_coefficient_by_axis_microvolt_per_K": {"a": {"900 K": -625}, "c": {"900 K": -617}}, "undoped_conductivity_over_relaxation_time_1e18_per_ohm_m_s": {"900 K": 0.0033}, "undoped_conductivity_over_relaxation_time_by_axis_1e18_per_ohm_m_s": {"a": {"900 K": 0.0037}, "c": {"900 K": 0.0024}}, "undoped_carriers_of_each_sign_per_cm3": {"900 K": 3e+16}, "fermi_level_above_the_conduction_band_bottom_eV": {"300 K": [-0.03, 0.06, 0.28, null], "600 K": [-0.11, 0.02, 0.27, null], "900 K": [-0.22, -0.03, 0.26, null]}, "conductivity_mass_in_electron_masses": {"300 K": [0.25, 0.26, 0.3, null], "600 K": [0.27, 0.27, 0.31, null], "900 K": [0.28, 0.28, 0.32, null]}, "seebeck_mass_in_electron_masses": {"300 K": [0.25, 0.25, 0.27, null], "600 K": [0.25, 0.26, 0.27, null], "900 K": [0.26, 0.26, 0.28, null]}, "highest_power_factor_over_relaxation_time_1e10_W_per_m_K2_s": {"300 K": 2.1, "600 K": 5.7, "900 K": 10}, "doping_at_that_power_factor_per_cm3": {"300 K": 1e+19, "600 K": 3e+19, "900 K": 6e+19}, "seebeck_coefficient_at_that_power_factor_microvolt_per_K": {"300 K": -130, "600 K": -134, "900 K": -135}, "gap_of_these_bands_eV": 1.38}, "ground_state": {"method": "r²SCAN", "program": "dft", "energy_above_hull_meV_per_atom": 7, "magnetic_order": "none"}, "notes_on_the_results": {"notes": ["The bands are r²SCAN's, corrected by a fit to HSE06's own levels at 48 k-points. Near the edges the fit misses a point that is left out of it by about 13 meV, on average.", "The bands have a gap of 1.38 eV, against a gap of 0.54 eV in r²SCAN with spin–orbit coupling.", "Within 0.3 eV of their bottom, the conduction bands have minima at Γ (one valley). Near the valence band's top the fit misses one of HSE06's own levels by 34 meV.", "The undoped values hang on the gap, and the coefficient above all on the assumption that electrons and holes have the same relaxation time. At 900 K they hold only for a perfect crystal, since a real one's defects can outnumber so few carriers. At 900 K the coefficient can be tens of μV/K off, since the sums count no state over 18 kT from the Fermi level. At 300 and 600 K the gap is too wide for the sums to give them.", "A null Seebeck coefficient at one doping is where the Fermi level would lie over 0.5 eV beyond the gap, which wasn't calculated.", "The remaining notes are on the crystal's structure and ground state.", "The crystal lies 7 meV per atom above another structure of this formula, one from the Materials Project in space group Immm.", "At its size, the gap in r²SCAN is typically 20 to 40% too narrow, by our tests, and can be under half the real one."]}, "run_times": {"this_property": ["r²SCAN+SOC single point with band energies, 5 runs (15 atoms, 100 k-points): from 15 s (bands at 2 k-points) to 49 s (bands at 114 k-points) on 16 vCPUs (Intel Xeon), summing to 2.0 min.", "Gaussian-process model of a hybrid's correction to the bands, 4 runs: 1 to 2 s each on 4 vCPUs (AMD EPYC), summing to 5 s.", "HSE06+SOC single point with band energies, 3 runs (15 atoms, 18 k-points, light settings): from 3.8 min (bands at 12 k-points) to 6.0 min (bands at 18 k-points) on 16 vCPUs (Intel Xeon), summing to 14 min.", "BoltzTraP2, band interpolation and Boltzmann transport (15 atoms, 15 bands, 111 irreducible k-points): 6 s on 4 vCPUs (AMD EPYC).", "BoltzTraP2, band interpolation and search for valleys (15 atoms, 15 bands, 111 irreducible k-points): 3 s on 4 vCPUs (AMD EPYC).", "Together these used 4.2 vCPU-hours."]}}